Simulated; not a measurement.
{"formula": "Rh6In2N", "space_group": "Fm-3m", "property": "Bader charges", "method": {"name": "r²SCAN, with Bader's analysis of the density", "program": "our DFT code", "known_error": "In our tests on over 100 crystals, our DFT code's and VASP's mean charges of an element differed by 0.01 e in the median, and by about 0.3 e at most, in perchlorates, where our DFT code's match a calculation with all the electrons."}, "notes": ["A Bader charge is not an oxidation state: in a salt it's usually smaller, and in an alloy it also counts how the atoms share the space.", "Our own script averages the atoms' charges, and gives any maximum of the density on a bond between two like atoms of a non-metal or metalloid to those atoms.", "Electrons between the atoms, as in an electride, count as an atom's unless the density has a maximum there."], "structure": {"cell": {"a": 7.99}, "sites": [["Rh", "24e", 0.2543, 0, 0], ["In", "8c", 0.25, 0.25, 0.25], ["N", "4a", 0, 0, 0]], "relaxed_in": "r²SCAN", "starting_structure": "a calculated one from the Alexandria database"}, "values": {"mean_charges_e": {"Rh": -0.13, "In": 0.84, "N": -0.92}, "mean_basin_volumes_Å3": {"Rh": 15.4, "In": 14.1, "N": 7.0}}, "ground_state": {"method": "r²SCAN", "program": "our DFT code", "energy_above_hull_meV_per_atom": 10, "magnetic_order": "none"}, "run_times": {"this_property": ["Our DFT code, r²SCAN single point with Bader charges (9 atoms, 9×9×9 k-mesh): 14 s on 4 vCPUs (AMD EPYC)."]}}